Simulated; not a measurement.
{"series": "Ru(0001) | about 7.5 O atoms per nm² | another conductor", "what_changes": "that conductor, and with it the match of the lattices", "about": "These values are gathered from the members' own records, and the series may have further members that aren't given here. A pair of members is compared in the methods that have both. The methods disagree on it if two put it in opposite orders, each by more than any stated margin, and it's otherwise too close to tell if one is within that margin. Signs are counted likewise. A percentage is null where the mean size is within the margin. Agreement between methods doesn't show that they're right.", "quantities": [{"quantity": "the specific resistance at 300 K, in fΩ m²", "methods_and_checks": [{"for": ["Cu(111)", "Mo(110)", "NiAl(110)", "Rh(111)", "Ru(0001)", "RuAl(110)"], "about": "Landauer transmission at zero bias between perfect leads, by plane-wave DFT, with every method on one structure. The value is 1/G − (1/G₁ + 1/G₂)/2, where G₁ and G₂ are the ballistic conductances of the two leads alone. A join with foreign atoms is in the lowest form that was found with the conductors' faces free to rearrange, and not as a process would leave it. Leads of one conductor are aligned or twinned, so their clean join has no ordinary grain boundary and little or no resistance, whereas two conductors' has its own. Its values can differ twofold between nearly tied forms, or between repeats. This method missed its lab check. On sharp joins of 27 pairs of elemental metals, the main method differed from the resistances measured in cold, mostly sputtered multilayers by a factor of 1.8 on average, with 16 too high, and several off by over threefold. A magnet counted by a quarter of the sum of its two spins' resistances. Without the 4 pairs that mix most in those samples the mean factor was 1.6. Where two pairs' measurements differ by over 75%, it ordered them rightly 83% of the time. Through a layer of h-BN it was many orders of magnitude under the one measurement, whose transferred sheet may not have been in clean contact. We found no usable measurement for a conducting liner, a residue or a compound's join."}, {"for": ["Co(0001)"], "about": "Landauer transmission at zero bias between perfect leads, by plane-wave DFT, with every method on one structure. The value is 1/G − (1/G₁ + 1/G₂)/2, where G₁ and G₂ are the ballistic conductances of the two leads alone. In a magnet each spin's resistance is found alone, and the two are combined in parallel. A join with foreign atoms is in the lowest form that was found with the conductors' faces free to rearrange, and not as a process would leave it. Leads of one conductor are aligned or twinned, so their clean join has no ordinary grain boundary and little or no resistance, whereas two conductors' has its own. Its values can differ twofold between nearly tied forms, or between repeats. This method missed its lab check. On sharp joins of 27 pairs of elemental metals, the main method differed from the resistances measured in cold, mostly sputtered multilayers by a factor of 1.8 on average, with 16 too high, and several off by over threefold. A magnet counted by a quarter of the sum of its two spins' resistances. Without the 4 pairs that mix most in those samples the mean factor was 1.6. Where two pairs' measurements differ by over 75%, it ordered them rightly 83% of the time. Through a layer of h-BN it was many orders of magnitude under the one measurement, whose transferred sheet may not have been in clean contact. We found no usable measurement for a conducting liner, a residue or a compound's join."}], "members": [{"member": "Cu(111)", "note": "It has 6.8 per nm². 13:12 cells of Cu:Ru, with their closest rows 16° apart and strains of up to 1.4%. From the bottom up, the repeat's layers of atoms around the O are 13 Cu / 13 Cu / 3 O + 1 Cu / 10 Cu / 2 O / 12 Ru / 12 Ru, with 2.1, 1.3, 1.0, 1.1, 1.1 and 2.1 Å between their mean heights. The plane there that the fewest bonds between the leads' atoms cross has 58% as many as in the lower crystal, counting a bond as fading from 2.72 to 3.04 Å. Other forms, in r²SCAN: 1.14 (0.03 J/m² higher) and 1.09 (0.05 J/m² higher).", "r²SCAN": 1.34, "PBEsol": 1.3, "LAK": 1.36}, {"member": "Co(0001)"}, {"member": "Mo(110)", "note": "It has 7.2 per nm². 14:15 cells of Mo:Ru, with their closest rows 11° apart and strains of up to 1.4%. From the bottom up, the repeat's layers of atoms around the O are 14 Mo / 14 Mo / 7 O / 15 Mo / 15 Ru, with 2.2, 1.5, 1.3 and 2.2 Å between their mean heights. The plane there that the fewest bonds between the leads' atoms cross has 25% as many as in the lower crystal, counting a bond as fading from 2.77 to 3.1 Å. Other forms, in r²SCAN: 1.37 (0.01 J/m² higher) and 1.44 (0.01 J/m² higher).", "r²SCAN": 1.47, "PBEsol": 1.37, "LAK": 1.58}, {"member": "NiAl(110)", "note": "It has 7.3 per nm². 13:7 cells of Ru:NiAl, with their closest rows 0° apart and strains of up to 1.1%. From the bottom up, the repeat's layers of atoms around the O are 13 Ru / 7 Al + 4 Ni + 3 O + 1 Ru / 7 Ni + 4 Al + 2 O (over 0.9 Å) / 1 O / 7 Al + 7 Ni / 7 Al + 7 Ni, with 2.2, 1.9, 1.0, 1.1 and 2.0 Å between their mean heights. The plane there that the fewest bonds between the leads' atoms cross has 72% as many as in the lower crystal, counting a bond as fading from 2.72 to 3.03 Å. Other forms, in r²SCAN: 1.95 (0.01 J/m² higher, and with moments of up to 0.5 μB) and 2.04 (0.05 J/m² higher).", "r²SCAN": 1.86, "PBEsol": 1.83, "LAK": 1.89}, {"member": "Rh(111)", "note": "It has 7.1 per nm². 9:9 cells of Ru:Rh, with their closest rows 0° apart and strains of up to 0.3%. From the bottom up, the repeat's layers of atoms around the O are 9 Ru / 9 Ru / 1 O / 8 Ru / 3 O / 9 Rh / 9 Rh, with 2.2, 1.0, 1.2, 0.8, 1.7 and 2.2 Å between their mean heights. The plane there that the fewest bonds between the leads' atoms cross has 62% as many as in the lower crystal, counting a bond as fading from 2.77 to 3.09 Å. Other forms, in r²SCAN: 0.582 (0.06 J/m² higher) and 0.633 (0.13 J/m² higher).", "r²SCAN": 0.622, "PBEsol": 0.608, "LAK": 0.642}, {"member": "Ru(0001)", "note": "It has 7.0 per nm². From the bottom up, the repeat's layers of atoms around the O are 9 Ru / 9 Ru / 1 O / 8 Ru / 2 O / 8 Ru / 1 O / 9 Ru / 9 Ru, with 2.1, 1.1, 1.0, 1.1, 1.1, 1.0, 1.1 and 2.1 Å between their mean heights. The plane there that the fewest bonds between the leads' atoms cross has 81% as many as in the lower crystal, counting a bond as fading from 2.72 to 3.04 Å. Other forms, in r²SCAN: 0.56 (0.12 J/m² higher) and 0.469 (0.14 J/m² higher).", "r²SCAN": 0.438, "PBEsol": 0.44, "LAK": 0.44}, {"member": "RuAl(110)", "note": "It has 7.2 per nm². 15:8 cells of Ru:RuAl, with their closest rows 0° apart and strains of up to 2.0%. From the bottom up, the repeat's layers of atoms around the O are 15 Ru / 7 Al + 7 O + 7 Ru (over 1.4 Å) / 8 Al + 8 Ru / 8 Al + 8 Ru, with 2.4, 2.2 and 2.1 Å between their mean heights. The plane there that the fewest bonds between the leads' atoms cross has 36% as many as in the lower crystal, counting a bond as fading from 2.72 to 3.04 Å. r²SCAN's resistance is with spin, and with moments of up to 0.5 μB at or near the join. Without spin the same structure has 1.72 fΩ m² (5% less). PBEsol and LDA lost those moments, which may be an artefact of r²SCAN, so the value without spin is the one to compare across methods. In PBEsol and LDA: some or all of the moments that the run started with faded. The largest moment between the leads is 0.5 μB in r²SCAN, 0.0 μB in PBEsol and 0.0 μB in LDA. Other forms, in r²SCAN: 1.72 (0.03 J/m² higher, and with no moments) and 1.75 (0.04 J/m² higher).", "r²SCAN": 1.82, "PBEsol": 1.61, "LDA": 1.6}]}, {"quantity": "the least work of separation that was found, with the foreign atoms free to take either face, in J/m²", "methods_and_checks": ["Plane-wave DFT, at 0 K, with the other methods as single points. A join with foreign atoms is in the lowest form that was found with the conductors' faces free to rearrange, and not as a process would leave it. Leads of one conductor are aligned or twinned, so their clean join has no ordinary grain boundary and little or no resistance, whereas two conductors' has its own. Its values can differ twofold between nearly tied forms, or between repeats. The work of separation is the least that was found for a cut at the join, with the foreign atoms free to take any place on either face, so a fast crack may need more. The leads' atoms only relax after each such move, though that can rebuild a face. None comes from or goes to the bulk on parting, so the faces keep any vacancies of the join. Works of adhesion missed our lab check, on 12 similar pairs, nearly all with Cu. Clean cells at 0 K differed from the measurements, most of which were made hot, by 99% of their size on average (10 too high)."], "members": [{"member": "Cu(111)", "note": "It has 6.8 per nm². 13:12 cells of Cu:Ru, with their closest rows 16° apart and strains of up to 1.4%. From the bottom up, the repeat's layers of atoms around the O are 13 Cu / 13 Cu / 3 O + 1 Cu / 10 Cu / 2 O / 12 Ru / 12 Ru, with 2.1, 1.3, 1.0, 1.1, 1.1 and 2.1 Å between their mean heights. The plane there that the fewest bonds between the leads' atoms cross has 58% as many as in the lower crystal, counting a bond as fading from 2.72 to 3.04 Å. On parting, 5 Cu of the leads moved by over 1 Å (up to 1.5), and the work includes whatever that rebuilding gains.", "r²SCAN": 1.78, "PBEsol": 1.78, "RPBE": 0.96}, {"member": "Co(0001)"}, {"member": "Mo(110)", "note": "It has 7.2 per nm². 14:15 cells of Mo:Ru, with their closest rows 11° apart and strains of up to 1.4%. From the bottom up, the repeat's layers of atoms around the O are 14 Mo / 14 Mo / 7 O / 15 Mo / 15 Ru, with 2.2, 1.5, 1.3 and 2.2 Å between their mean heights. The plane there that the fewest bonds between the leads' atoms cross has 25% as many as in the lower crystal, counting a bond as fading from 2.77 to 3.1 Å.", "r²SCAN": 2.77, "PBEsol": 2.92, "RPBE": 1.95}, {"member": "NiAl(110)", "note": "It has 7.3 per nm². 13:7 cells of Ru:NiAl, with their closest rows 0° apart and strains of up to 1.1%. From the bottom up, the repeat's layers of atoms around the O are 13 Ru / 7 Al + 4 Ni + 3 O + 1 Ru / 7 Ni + 4 Al + 2 O (over 0.9 Å) / 1 O / 7 Al + 7 Ni / 7 Al + 7 Ni, with 2.2, 1.9, 1.0, 1.1 and 2.0 Å between their mean heights. The plane there that the fewest bonds between the leads' atoms cross has 72% as many as in the lower crystal, counting a bond as fading from 2.72 to 3.03 Å. On parting, 3 Al of the leads moved by over 1 Å (up to 3.3), and the work includes whatever that rebuilding gains.", "r²SCAN": 2.75, "PBEsol": 2.89, "RPBE": 2.08}, {"member": "Rh(111)", "note": "It has 7.1 per nm². 9:9 cells of Ru:Rh, with their closest rows 0° apart and strains of up to 0.3%. From the bottom up, the repeat's layers of atoms around the O are 9 Ru / 9 Ru / 1 O / 8 Ru / 3 O / 9 Rh / 9 Rh, with 2.2, 1.0, 1.2, 0.8, 1.7 and 2.2 Å between their mean heights. The plane there that the fewest bonds between the leads' atoms cross has 62% as many as in the lower crystal, counting a bond as fading from 2.77 to 3.09 Å. On parting, 1 Rh + 1 Ru of the leads moved by over 1 Å (up to 2.9), and the work includes whatever that rebuilding gains.", "r²SCAN": 2.63, "PBEsol": 2.85, "RPBE": 1.81}, {"member": "Ru(0001)", "note": "It has 7.0 per nm². From the bottom up, the repeat's layers of atoms around the O are 9 Ru / 9 Ru / 1 O / 8 Ru / 2 O / 8 Ru / 1 O / 9 Ru / 9 Ru, with 2.1, 1.1, 1.0, 1.1, 1.1, 1.0, 1.1 and 2.1 Å between their mean heights. The plane there that the fewest bonds between the leads' atoms cross has 81% as many as in the lower crystal, counting a bond as fading from 2.72 to 3.04 Å. On parting, 1 Ru of the leads moved by over 1 Å (up to 2.7), and the work includes whatever that rebuilding gains.", "r²SCAN": 3.41, "PBEsol": 3.69, "RPBE": 2.53}, {"member": "RuAl(110)", "note": "It has 7.2 per nm². 15:8 cells of Ru:RuAl, with their closest rows 0° apart and strains of up to 2.0%. From the bottom up, the repeat's layers of atoms around the O are 15 Ru / 7 Al + 7 O + 7 Ru (over 1.4 Å) / 8 Al + 8 Ru / 8 Al + 8 Ru, with 2.4, 2.2 and 2.1 Å between their mean heights. The plane there that the fewest bonds between the leads' atoms cross has 36% as many as in the lower crystal, counting a bond as fading from 2.72 to 3.04 Å. On parting, 1 Al of the leads moved by over 1 Å (up to 3.5), and the work includes whatever that rebuilding gains.", "r²SCAN": 2.42, "PBEsol": 2.67, "RPBE": 1.8}]}]}